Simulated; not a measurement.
{"formula": "Ti2FeNiRh2Al2", "space_group": "P-4m2", "property": "altermagnetism and spin splitting", "method": {"name": "r²SCAN", "program": "dft", "known_error": "Its classing of a given order agreed with a second analysis for all 137 antiferromagnets in our tests, so it is as sure as the calculated order and structure."}, "notes": ["The remaining notes are on the crystal's structure and ground state.", "r²SCAN puts the magnetic metals Cr, Fe and Co too low in energy beside many of their compounds, so one that has been made can seem unstable, most of all where that element is among its competing phases.", "r²SCAN can give a metal moments that are too large, or that the real one lacks, and can choose the wrong order."], "values": {"is_altermagnet": false, "largest_spin_moment_within_a_sphere_μB": 1.3}, "structure": {"cell": {"a": 4.235, "c": 5.917}, "sites": [["Ti", "2g", 0, 0.5, 0.2452], ["Fe", "1a", 0, 0, 0], ["Ni", "1c", 0.5, 0.5, 0.5], ["Rh", "1b", 0.5, 0.5, 0], ["Rh", "1d", 0, 0, 0.5], ["Al", "2g", 0, 0.5, 0.7497]], "relaxed_in": "r²SCAN", "starting_structure": "a calculated one from the Open Quantum Materials Database"}, "ground_state": {"method": "r²SCAN", "program": "dft", "energy_above_hull_meV_per_atom": 13, "magnetic_order": "antiferromagnetic"}, "notes_on_the_results": {"notes": ["In the calculated order, spins are opposed in all of the Fe–Fe pairs at 4.24 Å and in all at 5.92 Å. The real crystal's pattern can be another.", "It isn't an altermagnet, since a translation takes one spin's atoms to the other's, which makes the two spins' bands the same at every k-point. None of the orders that were searched is one."]}}